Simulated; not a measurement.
{"formula": "LaB12H12", "space_group": "P31c", "property": "relaxed structure and formation energy", "method": {"name": "r²SCAN", "program": "dft", "known_error": "On compounds other than oxides and halides in our tests, it missed measured formation enthalpies by 0.06 eV per atom and volumes by 1.6% on average. Its competing phases and elements may have used any of our builds. Put on one zero, their energies agreed within 0.13 meV per atom in nine of ten, but about one magnetic run in fifty ended in another state."}, "notes": ["A learned potential took the relaxation's first steps, and DFT finished it. No distortion of lower symmetry was looked for, except any that an order of spins or orbitals brings, so the crystal may be unstable against one.", "The hull is built from a list of measured and predicted phases of these elements, in the same method. Most of those were relaxed by a learned potential and then loosely by DFT, which in a few left the potential's cell as it was.", "The formation energy leaves out zero-point energy, which matters with so much hydrogen.", "A label such as B1 counts that element's sites, in the structure's order.", "The formation energy is relative to double hcp La, α-rhombohedral B and H₂ molecules.", "Our list of phases has no other structure of this formula, so none was compared.", "r²SCAN can choose the wrong magnetic order, or give one to a crystal that really has none."], "caution": "Some of these results are doubtful; see the notes after them.", "values": {"formation_energy_eV_per_atom": -0.306, "energy_above_hull_meV_per_atom": 0, "cohesive_energy_eV_per_atom": 4.56, "band_gap_eV": 0.08, "gap_is_direct": true, "least_direct_gap_eV": 0.08, "density_g_per_cm3": 1.9, "volume_Å3_per_atom": 9.8, "magnetic_order": "ferromagnetic", "kind_of_order_is_decided_in_this_method": false, "net_moment_μB_per_formula_unit": 1.0, "dimensions_of_bonding": 3, "is_polar": true, "nearest_neighbours_Å": {"B–H": 1.2, "La–H": 2.48}, "neighbours": {"La": "12 H (3 at 2.48, 6 at 2.73 and 3 at 2.85 Å) [distorted LaH₁₂ icosahedron]", "B1, B2, B3 and B4": "1 H at 1.20 to 1.21 Å and 5 B at 1.76 to 1.79 Å", "H1, H2 and H3": "1 B at 1.20 Å and 1 La at 2.73 to 2.85 Å", "H4": "1 B at 1.21 Å and 1 La at 2.48 Å"}, "shortest_distances_of_other_pairs_Å": {"La–B": 3.01}, "lowest_mixture_of_other_formulas": [{"formula": "B14H16", "space_group": "C2/c", "share_of_atoms": 0.6, "formation_energy_eV_per_atom": -0.108, "structure_is_by_analogy": true}, {"formula": "La(BH4)3", "space_group": "Fm-3c", "share_of_atoms": 0.213, "formation_energy_eV_per_atom": -0.345, "structure_is_by_analogy": true}, {"formula": "LaB6", "space_group": "Pm-3m", "share_of_atoms": 0.187, "formation_energy_eV_per_atom": -0.628, "structure_is_from": "the Materials Project"}], "energy_above_that_mixture_meV_per_atom": -51}, "structure": {"cell": {"a": 7.109, "c": 11.198}, "sites": [["La", "2b", "1/3", "2/3", -0.0167], ["B", "6c", 0.0775, 0.4681, 0.3441], ["B", "6c", 0.1331, 0.723, 0.4013], ["B", "6c", 0.1742, 0.5414, 0.492], ["B", "6c", 0.2112, 0.7037, 0.2528], ["H", "6c", 0.0078, 0.7718, 0.9226], ["H", "6c", 0.0651, 0.4535, 0.578], ["H", "6c", 0.1225, 0.7313, 0.169], ["H", "6c", 0.1044, 0.4347, 0.8174]], "relaxed_in": "r²SCAN", "before_relaxation": {"source": "a guess, made by putting other elements into another crystal's structure, and relaxing or resizing it with learned potentials", "space_group": "P31c", "cell": {"a": 6.871, "c": 11.184}, "sites": [["La", "2b", "1/3", "2/3", 0], ["B", "6c", 0.066, 0.4678, 0.344], ["B", "6c", 0.1315, 0.733, 0.4015], ["B", "6c", 0.1679, 0.5415, 0.4911], ["B", "6c", 0.2107, 0.71, 0.253], ["H", "6c", 0.0107, 0.7895, 0.9254], ["H", "6c", 0.0545, 0.4505, 0.5774], ["H", "6c", 0.1223, 0.7423, 0.1682], ["H", "6c", 0.1235, 0.4523, 0.8182]]}}, "notes_on_the_results": {"notes": ["The relaxed crystal is itself among the listed phases, one built by analogy with a form of SrB₁₂H₁₂.", "The magnetic order is undecided, since the lowest states are too close to rank with confidence.", "The band gap is direct, at Γ. Both edges of the gap belong to the majority spin.", "In r²SCAN, a gap as narrow as this crystal's is often half the real one, or less."]}, "run_times": {"relaxation_and_ground_state": ["The learned potential PET-MAD, first guess at the structure, which DFT may not use (50 atoms): 13 s on 4 vCPUs (AMD EPYC).", "r²SCAN single point, 13 runs: from 9 s (50 atoms, 81 k-points, light settings) to 92 s (100 atoms, 48 k-points, spin-polarised, light settings) on 16 vCPUs, summing to 8.5 min.", "r²SCAN relaxation (50 atoms, 144 k-points, spin-polarised, 11 steps): 2.0 min on 16 vCPUs (Intel Xeon).", "r²SCAN single point with band energies, 2 runs (50 atoms, 192 k-points, spin-polarised): 63 s (bands at 4 k-points) and 69 s (bands at 73 k-points) on 16 vCPUs.", "Together these used 3.4 vCPU-hours."]}}